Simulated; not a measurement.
{"material": "YB6", "space_group": "Pm-3m (221)", "method": "Plane-wave PAW DFT in our DFT code, on a perfect, fully ordered crystal, which may really be disordered, or stable only at another pressure or temperature. The main method, r²SCAN, relaxed it at 0 K within its space group, and searched its primitive cell for a lower electronic or magnetic state. Its Fermi surface is in r²SCAN, PBEsol, LAK (the meta-GGA of Lebeda, Aschebrock and Kümmel), HSE06 and r²SCAN with spin–orbit coupling, all from that structure and any moments, with no further search. Spin–orbit coupling is left out unless it's named. The interpolated bands were cut into sheets at a row of energies, for a thermal mean at 295 K, and Chambers's formula was summed over the electrons' semiclassical orbits on them, without magnetic breakdown. Except in any section on phonons, the scattering isn't calculated. Every state is assumed to have either the same mean free path λ or the same relaxation time, whose size then cancels from the weak-field Hall coefficient. In r²SCAN with spin–orbit coupling the sheets are the program's coarser ones, since the run with the usual ones failed. The Hall tensors for assumed scattering in r²SCAN with spin–orbit coupling, at 295 K, and any bands' parts of them, come instead from further runs, in which our own code summed the weak-field limit of Chambers's formula over the sheets' triangles, with no orbits. Those sheets were cut at the usual accuracy, though in r²SCAN with spin–orbit coupling without the program's optional refinement.", "definitions": "The Hall tensor R is that of E = (R B) × J, and is negative for electrons. Its mean is a third of its trace. The Hall density is 1/|eR|, from that mean, and counts the carriers only for a single round pocket. ρλ is the resistivity times an equal path, and its mean is that of the mean conductivity. The Hall mobility is the size of the mean R over the mean resistivity, so in an anisotropic metal it mixes directions. It's left out where the anisotropy is extreme, or puts it above the mobility for every choice of axes. The ballistic conductance is per area of the named plane. x lies along a, y in the plane of a and b, and z at right angles to both.", "tests": "Our tests, as shares of a Hall tensor's largest component (or of 0.5e-10 m³/C, if that is more), for assumed scattering: in the main method, finer meshes and sheets moved about 4,000 metals' tensors at 0 K by a median 0.3%, about one in 100 by over 10%, and the worst by 56%. Our own sum over the triangles stands in for the orbits where the usual sheets failed, where ρλ differs over tenfold between directions, or where the tensors at 0 and 295 K lie very far apart. In PBEsol, VASP with BoltzTraP2 repeated 131 cells of up to 8 atoms within a median 2.5% for equal paths and 5% for equal times, though a tenth were over about 20% off, and the worst 73%. The finer settings moved the mean transverse magnetoresistance at 100 T nm by a median 0.3% of itself and up to 20%, where it's over 0.001%. HSE06's k-mesh is twice as coarse as the others', and neither it nor the phonons' meshes were tested.", "lab_check": "Our Hall coefficients missed their lab check, which was fixed beforehand for equal paths. In 15 nonmagnetic compounds at room temperature, two of them silicides and none an aluminide, the main method's differed from the measured ones by a median 59%, with one sign wrong, and 5 of 14 elements' signs were wrong too. For equal times the compounds' differed by 57%, with no sign wrong. With the phonons' own scattering they differed by 39%, with no sign wrong, in the 14 that gave a value. Most of the measurements are of films or were read off figures, and three doubtful ones were left out. Other studies of three of our worst misses, which we looked for only afterwards, differ from those used by up to tenfold and lie nearer to ours, so these figures may overstate our errors up to twofold.", "series": ["The B–Y system: Hall coefficients", "Crystals in Pm-3m with 6 B and 1 X in the primitive cell: Hall coefficients"], "with_the_phonons'_scattering": "Its phonons weren't calculated, so its stability is unchecked too.", "Hall_coefficient_at_295_K_for_assumed_scattering_1e-10_m3_C": {"r²SCAN": {"equal_mean_free_paths": -2.29, "equal_relaxation_times": -3.8}, "PBEsol": {"equal_mean_free_paths": -2.0, "equal_relaxation_times": -3.73}, "LAK": {"equal_mean_free_paths": -2.11, "equal_relaxation_times": -3.8}, "HSE06": {"equal_mean_free_paths": -1.6, "equal_relaxation_times": -3.68}, "r²SCAN with spin–orbit coupling": {"equal_mean_free_paths": -2.29, "equal_relaxation_times": -3.79}}, "its_mean_for_equal_paths": {"sign": "All 5 methods with a value have it negative, though they share that assumption.", "range_across_methods_1e-10_m3_C": 0.69, "as_percent_of_their_mean_size": 34.0}, "from_that_mean": {"r²SCAN": {"sign": "as of electrons", "Hall_density_1e22_per_cm3": 2.73, "Hall_density_per_atom": 0.267, "Hall_mobility_for_each_nm_of_path_cm2_V_s": 1.48}, "PBEsol": {"sign": "as of electrons", "Hall_density_1e22_per_cm3": 3.12, "Hall_density_per_atom": 0.305, "Hall_mobility_for_each_nm_of_path_cm2_V_s": 1.29}, "LAK": {"sign": "as of electrons", "Hall_density_1e22_per_cm3": 2.96, "Hall_density_per_atom": 0.289, "Hall_mobility_for_each_nm_of_path_cm2_V_s": 1.36}, "HSE06": {"sign": "as of electrons", "Hall_density_1e22_per_cm3": 3.9, "Hall_density_per_atom": 0.381, "Hall_mobility_for_each_nm_of_path_cm2_V_s": 1.01}, "r²SCAN with spin–orbit coupling": {"sign": "as of electrons", "Hall_density_1e22_per_cm3": 2.72, "Hall_density_per_atom": 0.266, "Hall_mobility_for_each_nm_of_path_cm2_V_s": 1.49}}, "by_band_in_r²SCAN_for_equal_paths": {"about": "The bands near the Fermi level, upwards in energy, but for those with next to no part. Two that a screw axis sticks together on a face of the zone count as one.", "bands": [{"percent_of_the_conductivity": 99.4, "part_of_the_mean_Hall_coefficient_1e-10_m3_C": -1.93}, {"percent_of_the_conductivity": 0.6, "part_of_the_mean_Hall_coefficient_1e-10_m3_C": -0.354}]}, "magnetoresistance": {"about": "The rise of the resistivity in a field, in % and to no finer than 0.001, for equal paths. It depends only on the field times the path. A mean is over fields and currents along x, y and z. These values have no lab check.", "transverse_mean": {"r²SCAN": {"100 T nm": 0.97, "1000 T nm": 13.0}, "PBEsol": {"100 T nm": 0.9, "1000 T nm": 13.0}, "LAK": {"100 T nm": 0.97, "1000 T nm": 14.0}, "HSE06": {"100 T nm": 0.93, "1000 T nm": 15.0}, "r²SCAN with spin–orbit coupling": {"100 T nm": 0.94, "1000 T nm": 13.0}}, "longitudinal_mean": {"r²SCAN": {"100 T nm": 1.1, "1000 T nm": 13.0}, "PBEsol": {"100 T nm": 1.0, "1000 T nm": 14.0}, "LAK": {"100 T nm": 1.1, "1000 T nm": 14.0}, "HSE06": {"100 T nm": 1.1, "1000 T nm": 15.0}, "r²SCAN with spin–orbit coupling": {"100 T nm": 1.1, "1000 T nm": 13.0}}}, "Fermi_surface": {"r²SCAN": {"rho_lambda_1e-16_ohm_m2": 15.4, "mean_speed_1e5_m_s": 10.9, "ballistic_conductance_1e15_S_m2": {"(001)": 0.51, "(110)": 0.471, "(111)": 0.479}}, "PBEsol": {"rho_lambda_1e-16_ohm_m2": 15.6, "mean_speed_1e5_m_s": 10.3, "ballistic_conductance_1e15_S_m2": {"(001)": 0.506, "(110)": 0.466, "(111)": 0.475}}, "LAK": {"rho_lambda_1e-16_ohm_m2": 15.6, "mean_speed_1e5_m_s": 10.8, "ballistic_conductance_1e15_S_m2": {"(001)": 0.505, "(110)": 0.467, "(111)": 0.476}}, "HSE06": {"rho_lambda_1e-16_ohm_m2": 15.8, "mean_speed_1e5_m_s": 11.8, "ballistic_conductance_1e15_S_m2": {"(001)": 0.498, "(110)": 0.459, "(111)": 0.469}}, "r²SCAN with spin–orbit coupling": {"rho_lambda_1e-16_ohm_m2": 15.4, "mean_speed_1e5_m_s": 10.8, "ballistic_conductance_1e15_S_m2": {"(001)": 0.51, "(110)": 0.471, "(111)": 0.479}}}, "at_0_K": {"Hall_coefficient_1e-10_m3_C": {"r²SCAN": {"equal_mean_free_paths": -1.7, "equal_relaxation_times": -3.76}}, "largest_change_of_a_component_with_finer_meshes_and_sheets_in_r²SCAN": {"equal_mean_free_paths": {"1e-10_m3_C": 0.003, "percent_of_the_largest_component": 0.2}, "equal_relaxation_times": {"1e-10_m3_C": 0.001, "percent_of_the_largest_component": 0.0}}}, "copper_calculated_likewise": {"Hall_coefficient_at_295_K_1e-10_m3_C": {"with_the_phonons'_scattering": {"r²SCAN": -0.399, "PBEsol": -0.389, "RPBE": -0.477}, "equal_mean_free_paths": {"r²SCAN": -0.357, "PBEsol": -0.358, "LAK": -0.35, "HSE06": -0.375}, "equal_relaxation_times": {"r²SCAN": -0.452, "PBEsol": -0.453, "LAK": -0.444, "HSE06": -0.472}}, "transverse_magnetoresistance_at_100_T_nm_percent": {"r²SCAN": 0.027, "PBEsol": 0.027, "LAK": 0.027, "HSE06": 0.028}}, "structure_in_r²SCAN": {"conventional_cell": {"lengths_A": [4.089, 4.089, 4.089], "angles_deg": [90.0, 90.0, 90.0]}, "primitive_vectors_A": [[4.089, 0.0, 0.0], [0.0, 4.089, 0.0], [0.0, 0.0, 4.089]], "fractional_sites": [["Y", 0.0, 0.0, 0.0], ["B", 0.1989, 0.5, 0.5], ["B", 0.8011, 0.5, 0.5], ["B", 0.5, 0.1989, 0.5], ["B", 0.5, 0.8011, 0.5], ["B", 0.5, 0.5, 0.1989], ["B", 0.5, 0.5, 0.8011]]}, "run_times": ["r²SCAN relaxation of the crystal, with a search for lower electronic states, in our DFT code (7 atoms): 24 s on 32 vCPUs (AMD EPYC 9755).", "r²SCAN Fermi sheets at 295 K, with their orbits in a magnetic field, in our DFT code (7 atoms): 153 s on 16 vCPUs (AMD EPYC 9755).", "r²SCAN Fermi sheets at 0 K, with their orbits in a magnetic field, in our DFT code, 2 runs (7 atoms): 11 s each on 16 vCPUs (AMD EPYC, Intel Xeon).", "PBEsol Fermi sheets at 295 K, with their orbits in a magnetic field, in our DFT code (7 atoms): 114 s on 16 vCPUs (AMD EPYC 9755).", "LAK Fermi sheets at 295 K, with their orbits in a magnetic field, in our DFT code (7 atoms): 160 s on 16 vCPUs (Intel Xeon).", "HSE06 Fermi sheets at 295 K, with their orbits in a magnetic field, in our DFT code (7 atoms): 69 s on 16 vCPUs (AMD EPYC).", "r²SCAN with spin–orbit coupling Fermi sheets at 295 K, with their orbits in a magnetic field, in our DFT code, in which at least one calculation stopped for want of memory: 72 s on 16 vCPUs (AMD EPYC).", "r²SCAN with spin–orbit coupling Fermi sheets at 295 K, with their orbits in a magnetic field, in our DFT code (7 atoms): 30 s on 16 vCPUs (AMD EPYC).", "r²SCAN with spin–orbit coupling Fermi sheets at 295 K, for the sum over their triangles, in our DFT code (7 atoms): 56 s on 16 vCPUs (AMD EPYC)."]}